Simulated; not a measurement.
{"formula": "RhICl2", "space_group": "C2/m", "property": "effective masses", "method": {"name": "r²SCAN+rVV10 without spin–orbit coupling or phonons, as the bare bands' conductivity masses, averaged over each edge's carriers at 300 K", "program": "The DFT code and BoltzTraP2 26.3.1", "known_error": "We have no test on the edges of a gap that may lie between d levels, whose masses depend strongly on the functional."}, "notes": ["The layers lie in the ab plane.", "A carrier's mass is the harmonic mean over directions.", "The distance to the next band is the least at one k-point, among the states within 0.1 eV of the edge.", "Spin–orbit coupling on its heavy atoms can change the masses markedly.", "Coordinates of k are in the reciprocal axes of the conventional cell.", "The remaining notes are on the crystal's structure and ground state.", "In our tests on compounds of Rh, Ir, Pd, Pt or Au with oxygen or a halogen, the gap in r²SCAN+rVV10 was typically 30 to 50% narrower than HSE06's, which may itself be too wide."], "caution": "Some of these results are doubtful; see the notes after them.", "values": {"electron_mass_mₑ": 1.8, "electron_masses_by_direction_mₑ": {"at 3° from the normal to the ab plane": 1.3, "at 3° from a": 1.8, "along b": 2.8}, "electron_mass_within_layers_mₑ": 2.2, "electron_density_of_states_mass_mₑ": 4.2, "effective_density_of_conduction_states_at_300_K_per_cm3": 2.1e+20, "conduction_bottom_at": "near k = (0.26, 0.97, 0.25)", "distance_to_the_next_conduction_band_eV": 0.0, "hole_mass_mₑ": 1.5, "hole_masses_by_direction_mₑ": {"at 10° from [10−1]": 0.99, "along b": 1.7, "at 9° from [101]": 2.7}, "hole_mass_within_layers_mₑ": 1.4, "hole_density_of_states_mass_mₑ": 1.6, "effective_density_of_valence_states_at_300_K_per_cm3": 5e+19, "valence_top_at": "zone-boundary point k = (0, 1, 0)", "distance_to_the_next_valence_band_eV": 0.66}, "structure": {"cell": {"a": 6.068, "b": 11.241, "c": 6.125, "beta": 103.82}, "sites": [["Rh", "4g", 0, 0.1715, 0], ["I", "4i", 0.2225, 0, 0.2477], ["Cl", "8j", 0.2355, 0.3194, 0.2241]], "relaxed_in": "r²SCAN+rVV10", "starting_structure": "a calculated one from the Open Quantum Materials Database"}, "ground_state": {"method": "r²SCAN+rVV10", "program": "dft", "energy_above_hull_meV_per_atom": 3, "magnetic_order": "none"}, "notes_on_the_results": {"notes": ["The gap of these bands, 1.14 eV, is well under HSE06's with spin–orbit coupling, 2.09, but HSE06 can overstate the gaps of such compounds, so either may be the nearer."]}, "run_times": {"this_property": ["r²SCAN+rVV10 single point with band energies, 5 runs (8 atoms, 45 k-points): from 6 s (bands at 94 k-points) to 17 s (bands at 320 k-points) on 16 vCPUs, summing to 60 s.", "r²SCAN+rVV10 single point with band energies (8 atoms, 45 k-points, bands at 1 k-point): 11 s on 4 vCPUs (Intel Xeon).", "BoltzTraP2, band interpolation and Boltzmann transport (8 atoms, 5 bands, 603 irreducible k-points): 7 s on 4 vCPUs (AMD EPYC).", "Together these used 17 vCPU-minutes."]}}